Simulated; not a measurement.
{"formula": "CsK2AlO3", "space_group": "C2/m", "property": "Bader charges", "method": {"name": "r²SCAN, with Bader's analysis of the density", "program": "our DFT code", "known_error": "In our tests on over 100 crystals, our DFT code's and VASP's mean charges of an element differed by 0.01 e in the median, and by about 0.3 e at most, in perchlorates, where our DFT code's match a calculation with all the electrons."}, "notes": ["Sites are numbered by element in the order of the structure's list, and are given only where an element's atoms differ by 0.05 e or more.", "A Bader charge is not an oxidation state: in a salt it's usually smaller, and in an alloy it also counts how the atoms share the space.", "Our own script averages the atoms' charges, and gives any maximum of the density on a bond between two like atoms of a non-metal or metalloid to those atoms.", "The remaining notes are on the crystal's structure and ground state.", "The gap in r²SCAN is typically 20 to 30% too narrow, by our tests."], "structure": {"cell": {"a": 6.838, "b": 11.49, "c": 6.929, "beta": 104.22}, "sites": [["Cs", "4g", 0, 0.2103, 0], ["K", "4h", 0, 0.2859, 0.5], ["K", "4i", 0.1371, 0, 0.3641], ["Al", "4i", 0.3584, 0, 0.8353], ["O", "4i", 0.3653, 0, 0.1021], ["O", "8j", 0.2446, 0.1242, 0.7066]], "relaxed_in": "r²SCAN", "starting_structure": "a calculated one, made by putting other elements into a structure from the Materials Project or the Crystallography Open Database and relaxing it with the learned potential PET-OMat"}, "values": {"mean_charges_e": {"Cs": 0.8, "K": 0.81, "Al": 2.52, "O": -1.65}, "charges_of_unlike_sites_e": {"O1": -1.7, "O2": -1.63}, "mean_basin_volumes_Å3": {"Cs": 31.9, "K": 19.6, "Al": 3.8, "O": 19.0}}, "ground_state": {"method": "r²SCAN", "program": "our DFT code", "energy_above_hull_meV_per_atom": 3, "magnetic_order": "none"}, "run_times": {"this_property": ["Our DFT code, r²SCAN single point with Bader charges (14 atoms, 160 k-points): 14 s on 16 vCPUs (Intel Xeon)."]}}